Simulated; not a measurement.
{"formula": "GdPSe2S2", "space_group": "P-1", "property": "one free layer's structure and bands, and the energy to peel it off the crystal", "method": {"name": "r²SCAN+rVV10, with HSE06 for the gap that is marked so", "program": "dft", "known_error": "Layers with moments or a Hubbard U are all but untested against measurement, and in our tests of r²SCAN+rVV10 on others its exfoliation energies lay within the wide scatter of measurements for three crystals and 35% under the one measurement for a fourth, the gaps of 11 monolayers were on average a fifth narrower than tunnelling spectra give on a substrate (which itself narrows them), and the ionisation energies of three dichalcogenides were within 0.15 eV of the usual values on a substrate, so that with the narrow gaps their affinities came out 0.4 to 0.6 eV too large, while wide-gap BN's ionisation energy was 1.5 eV too small. Those tests were all without HSE06."}, "notes": ["The gap is called direct or indirect in the zone of the layer's magnetic cell.", "Here k is in the reciprocal vectors of the layer's cell.", "The layer's values leave out spin–orbit coupling.", "The free layer keeps the order of spins that it has within the crystal, and no other was tried.", "The shortest contact between the crystal's layers is S–S.", "The layer was relaxed with about 14 Å of vacuum between its images, keeping its symmetry, and wasn't tested for distortions or unstable vibrations. Its cell is converged to about 0.3% by its stress, with any steps made between relaxations in fixed cells.", "The space group and the ground state are the bulk crystal's, as are the sizes of the errors in the later notes, though their warnings about the method hold for the layer too.", "The remaining notes are on the crystal's structure and ground state.", "The gap in r²SCAN+rVV10 is typically 20 to 30% too narrow, by our tests.", "r²SCAN+rVV10 can choose the wrong magnetic order, or give one to a crystal that really has none."], "caution": "Some of these results are doubtful; see the notes after them.", "values": {"exfoliation_energy_meV_per_Å2": 15.1, "exfoliation_energy_meV_per_atom": 55, "layer_band_gap_eV": 2.36, "layer_gap_is_direct": null, "layer_least_direct_gap_eV": 2.36, "layer_least_direct_gap_at": "Γ", "layer_band_gap_hse06_eV": 2.98, "layer_ionisation_energy_eV": 6.65, "layer_electron_affinity_eV": 4.29, "layer_magnetic_order": "antiferromagnetic", "layer_thickness_between_outermost_nuclei_Å": 5.3, "layer_strain_when_freed_percent": {"least": -1.6, "greatest": -0.1}, "layer_spacing_in_the_crystal_Å": 6.87, "shortest_contact_between_layers_Å": 3.63}, "structure": {"free_layer": {"layer_group_in_its_standard_setting": "p-1", "cell": {"a": 8.999, "b": 9.62, "gamma": 91.64}, "columns": ["element", "x", "y", "height_Å", "moment_within_its_sphere_μB"], "atoms": [["Gd", 0.0066, 0.7854, -0.44, -6.98], ["Gd", 0.5066, 0.2854, -0.44, 6.98], ["Gd", 0.4934, 0.7146, 0.44, -6.98], ["Gd", 0.9934, 0.2146, 0.44, 6.98], ["P", 0.2696, 0.0219, -1.491, 0.0], ["P", 0.7696, 0.5219, -1.491, 0.0], ["P", 0.2304, 0.4781, 1.491, 0.0], ["P", 0.7304, 0.9781, 1.491, 0.0], ["Se", 0.299, 0.797, -1.836, 0.02], ["Se", 0.799, 0.297, -1.836, -0.02], ["Se", 0.1959, 0.4313, -0.673, -0.01], ["Se", 0.6959, 0.9313, -0.673, 0.01], ["Se", 0.3041, 0.0688, 0.673, -0.01], ["Se", 0.8041, 0.5687, 0.673, 0.01], ["Se", 0.201, 0.703, 1.836, 0.02], ["Se", 0.701, 0.203, 1.836, -0.02], ["S", 0.3985, 0.1443, -2.649, -0.01], ["S", 0.8985, 0.6443, -2.649, 0.01], ["S", 0.0453, 0.0415, -1.817, 0.0], ["S", 0.5453, 0.5415, -1.817, 0.0], ["S", 0.4547, 0.4585, 1.817, 0.0], ["S", 0.9547, 0.9585, 1.817, 0.0], ["S", 0.1015, 0.3557, 2.649, -0.01], ["S", 0.6015, 0.8557, 2.649, 0.01]], "relaxed_in": "r²SCAN+rVV10"}, "bulk_crystal": {"cell": {"a": 6.568, "b": 6.722, "c": 6.89, "alpha": 86.52, "beta": 86.98, "gamma": 85.34}, "sites": [["Gd", "2i", 0.2074, 0.2112, 0.0677], ["P", "2i", 0.3025, 0.7617, 0.7925], ["Se", "2i", 0.1092, 0.5164, 0.742], ["Se", "2i", 0.3733, 0.7617, 0.1059], ["S", "2i", 0.1036, 0.0107, 0.7408], ["S", "2i", 0.4427, 0.247, 0.3804]], "relaxed_in": "r²SCAN+rVV10", "starting_structure": "a calculated one from the Open Quantum Materials Database"}}, "ground_state": {"method": "r²SCAN+rVV10", "program": "dft", "energy_above_hull_meV_per_atom": 11, "magnetic_order": "antiferromagnetic", "kind_of_order_is_decided_in_this_method": false}, "notes_on_the_results": {"notes": ["The layer's gap comes out indirect, with its valence top at k = (0.5, −0.5) and its conduction bottom at Γ, but by under 0.1 eV, too little for the method to settle.", "In HSE06, by the DFT code, at the same positions and without spin–orbit coupling, the layer's gap is 2.98 eV. The crystal's gap in HSE06 is 2.61 eV.", "The cell given is the layer's magnetic one, with 2 times the area of its chemical cell.", "The remaining notes are on the crystal's structure and ground state.", "The magnetic order is undecided, since the lowest states are too close to rank with confidence.", "The gap depends on the order: in r²SCAN+rVV10 and on the same k-points, another state, with a net moment of 7.0 μB per formula unit, has a gap that is 0.11 eV narrower."]}, "run_times": {"this_property": ["r²SCAN+rVV10 single point, 9 runs (24 atoms, spin-polarised): from 13 s to 29 s (both of those: 36 k-points) on 16 vCPUs, summing to 2.7 min.", "r²SCAN+rVV10 relaxation in a fixed cell, 5 runs (24 atoms, 9 k-points, spin-polarised, cell with vacuum): from 24 s to 61 s (both of those: 6 steps) on 16 vCPUs (AMD EPYC), summing to 2.9 min.", "r²SCAN+rVV10 single point with band energies, 2 runs (24 atoms, 9 k-points, spin-polarised, cell with vacuum): 68 s (bands at 30 k-points) and 1.7 min (bands at 60 k-points) on 16 vCPUs (AMD EPYC).", "HSE06 single point with band energies, 2 runs (24 atoms, spin-polarised): 72 s (12 k-points, bands at 6 k-points) and 4.1 min (4 k-points, bands at 5 k-points, cell with vacuum) on 32 vCPUs (Intel Xeon).", "Together these used 5.1 vCPU-hours."]}}